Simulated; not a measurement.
{"formula": "Mn5Co6Ge", "space_group": "Immm", "property": "orbital make-up of the electronic states", "method": {"name": "r²SCAN, with Löwdin's projections of the states", "program": "our DFT code", "known_error": "In our tests on 61 crystals, our DFT code and VASP agreed within 0.05 eV on a centre and 1 point on a share nine times in ten, but another choice of orbitals often changes a share by 10 to 60% of itself, and typically moves a centre by 0.1 eV, or by 0.3 for an early metal's d and 0.7 for a metal's p."}, "notes": ["Our DFT code projects the states on free atoms' orbitals, made orthogonal by Löwdin's method, and our own script averages over energy, so counts and shares are approximate.", "A shell's centre is the mean energy of the middle 80% of its filled states, over all its element's atoms, and its marks are the means around their 10% and 90% points. Its count includes its share of the bonds, so a formally empty shell has one too.", "Energies are from the Fermi level, and states are counted down to −12 eV, or −17 for Ge 4s and Ge 4p. A shell may have gaps between its marks, so its centre is a mean and needn't be a level. Weight in a distant band can pull a mark far out, and the centre too.", "Densities of states are of both spins, and are converged to about 5%, except beside narrow peaks and in dips. Those at the Fermi level are averaged over about 0.1 eV, so beside a steep edge they take in its tail.", "The rest of the states lies in shells that aren't named, such as most elements' outer s, or in no orbital, as between the atoms. Most metals' empty p shells aren't projected on, so their neighbours' counts and shares take in part of that weight.", "The remaining notes are on the crystal's structure and ground state.", "r²SCAN puts the magnetic metals Cr, Fe and Co too low in energy beside many of their compounds, so one that has been made can seem unstable, most of all where that element is among its competing phases.", "r²SCAN can give a metal moments that are too large, or that the real one lacks, and can choose the wrong order.", "r²SCAN's large moments on Mn made several metals' volumes over 5% too large in our tests."], "structure": {"cell": {"a": 4.013, "b": 5.69, "c": 12.062}, "sites": [["Mn", "2a", 0, 0, 0], ["Mn", "4i", 0, 0, 0.3332], ["Mn", "4j", 0.5, 0, 0.1667], ["Co", "4h", 0, 0.251, 0.5], ["Co", "8l", 0, 0.2497, 0.1672], ["Ge", "2d", 0.5, 0, 0.5]], "relaxed_in": "r²SCAN", "starting_structure": "a calculated one from the Alexandria database"}, "values": {"filled_shells": {"Mn 3d": {"electrons_per_atom": 5.8, "centre_eV": -2.18, "lower_mark_eV": -4.3, "upper_mark_eV": -0.7}, "Co 3d": {"electrons_per_atom": 7.9, "centre_eV": -1.86, "lower_mark_eV": -3.9, "upper_mark_eV": -0.7}, "Ge 4s": {"electrons_per_atom": 1.4, "centre_eV": -9.77, "lower_mark_eV": -11.0, "upper_mark_eV": -4.3}, "Ge 4p": {"electrons_per_atom": 3.3, "centre_eV": -4.42, "lower_mark_eV": -6.6, "upper_mark_eV": -1.3}}, "states_at_the_fermi_level_per_eV_per_atom": 0.53, "mean_states_per_eV_per_atom_in_ranges_from_the_fermi_level": {"−1.5 to 0 eV": 2.0, "−0.3 to 0 eV": 0.65, "0 to 0.3 eV": 0.51, "0 to 1.5 eV": 0.28}, "shares_at_the_fermi_level_percent": {"Co 3d": 48, "Mn 3d": 43, "Ge 4p": 2, "the rest": 7}, "states_at_the_fermi_level_per_eV_per_atom_of_its_element": {"Mn 3d": 0.54, "Co 3d": 0.51, "Ge 4s": 0.031, "Ge 4p": 0.12}}, "ground_state": {"method": "r²SCAN", "program": "our DFT code", "energy_above_hull_meV_per_atom": 46, "magnetic_order": "ferromagnetic"}, "notes_on_the_results": {"notes": ["Within 1.5 eV of the Fermi level the density of states, per eV and atom and averaged over about 0.1 eV, is highest (3.51) at −1.20 eV. It stays above half of that from −1.63 to −0.78 eV. Within 1.5 eV of the Fermi level it is lowest (0.19) at +0.90 eV."]}, "run_times": {"this_property": ["Our DFT code, r²SCAN single point with density of states (12 atoms, 9×9×9 k-mesh, 17×17×17 k-mesh for the density of states, spin-polarised): 2.1 min on 16 vCPUs (AMD EPYC)."]}}